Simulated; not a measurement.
{"formula": "Na3AlF6", "space_group": "Immm", "property": "Seebeck coefficient against doping and temperature", "of": {"carriers": "holes"}, "method": {"name": "Boltzmann equation at a constant relaxation time, on r²SCAN's bands with spin–orbit coupling", "program": "The DFT code and BoltzTraP2 26.3.1", "known_error": "In our only tests with gaps over 1 eV in r²SCAN, on three oxides and TiCoSb, whose gaps reach 2.2 eV, it fell short of all 14 measured coefficients, typically by a third."}, "notes": ["BoltzTraP2 interpolated the bands from 152 k-points that symmetry leaves distinct, and misses further points near the edges by about 1 meV.", "Each mass is that of one parabolic band with as many holes and the same conductivity or Seebeck coefficient.", "The values without an axis are for grains of all orientations side by side.", "While one sign of carrier conducts, the coefficient depends on how the relaxation time changes with energy, and not on its length. The second set of values has scattering in proportion to the density of states, which in doped crystals missed measurements by more, nearly always falling short, and sometimes had the wrong sign.", "Doping only moves the Fermi level in the static crystal's bands, which is crude at 10²¹ per cm³. Phonon drag and polarons are left out, and whether the crystal can be so doped or so heated isn't calculated.", "The remaining notes are on the crystal's structure and ground state.", "A real form can lie above another if it is made at high pressure or temperature. DFT can also misrank two forms, as r²SCAN puts rutile above anatase, and hcp Co above bcc.", "The gap of a halide in r²SCAN is typically 25 to 35% too narrow, by our tests."], "caution": "Some of these results are doubtful; see the notes after them.", "values": {"net_doping_per_cm3": [1e+18, 1e+19, 1e+20, 1e+21], "seebeck_coefficient_microvolt_per_K": {"300 K": [819, 621, 423, 227], "600 K": [872, 674, 475, 276], "900 K": [899, 701, 502, 304]}, "seebeck_coefficient_with_scattering_by_density_of_states_microvolt_per_K": {"300 K": [764, 566, 370, 192], "600 K": [847, 649, 450, 254], "900 K": [886, 687, 489, 291]}, "seebeck_coefficient_by_axis_microvolt_per_K": {"a": {"300 K": [838, 640, 441, 242], "600 K": [883, 685, 486, 287], "900 K": [907, 708, 510, 311]}, "b": {"300 K": [821, 623, 425, 228], "600 K": [869, 670, 472, 272], "900 K": [896, 698, 500, 301]}, "c": {"300 K": [804, 606, 408, 214], "600 K": [864, 666, 468, 270], "900 K": [894, 695, 497, 298]}}, "conductivity_over_relaxation_time_1e18_per_ohm_m_s": {"300 K": [0.0058, 0.058, 0.58, 5.7], "600 K": [0.0048, 0.048, 0.48, 4.7], "900 K": [0.0039, 0.039, 0.39, 3.8]}, "conductivity_over_relaxation_time_by_axis_1e18_per_ohm_m_s": {"a": {"300 K": [0.0055, 0.055, 0.55, 5.6], "600 K": [0.0051, 0.051, 0.51, 5.0], "900 K": [0.0043, 0.043, 0.43, 4.3]}, "b": {"300 K": [0.0045, 0.045, 0.45, 4.5], "600 K": [0.0037, 0.037, 0.37, 3.6], "900 K": [0.003, 0.03, 0.29, 2.9]}, "c": {"300 K": [0.0074, 0.074, 0.73, 7.0], "600 K": [0.0056, 0.056, 0.56, 5.4], "900 K": [0.0044, 0.044, 0.44, 4.3]}}, "fermi_level_below_the_valence_band_top_eV": {"300 K": [-0.18, -0.12, -0.06, 0.01], "600 K": [-0.41, -0.29, -0.17, -0.05], "900 K": [-0.67, -0.49, -0.31, -0.13]}, "conductivity_mass_in_electron_masses": {"300 K": [4.9, 4.9, 4.9, 5.0], "600 K": [5.9, 5.9, 5.9, 6.0], "900 K": [7.2, 7.2, 7.2, 7.4]}, "seebeck_mass_in_electron_masses": {"300 K": [12, 12, 12, 12], "600 K": [9.4, 9.4, 9.4, 9.1], "900 K": [7.7, 7.7, 7.7, 7.5]}, "highest_power_factor_over_relaxation_time_1e10_W_per_m_K2_s": {"300 K": 29, "600 K": 36, "900 K": 35}, "doping_at_that_power_factor_per_cm3": {"300 K": 1e+21, "600 K": 1e+21, "900 K": 1e+21}, "seebeck_coefficient_at_that_power_factor_microvolt_per_K": {"300 K": 227, "600 K": 276, "900 K": 304}, "gap_of_these_bands_eV": 7.02}, "structure": {"cell": {"a": 5.445, "b": 5.711, "c": 7.905}, "sites": [["Na", "2a", 0, 0, 0], ["Na", "4j", 0.5, 0, 0.281], ["Al", "2c", 0.5, 0.5, 0], ["F", "4i", 0, 0, 0.2726], ["F", "8n", 0.2633, 0.281, 0]], "relaxed_in": "r²SCAN", "starting_structure": "a calculated one from the Materials Project"}, "ground_state": {"method": "r²SCAN", "program": "dft", "energy_above_hull_meV_per_atom": 68, "magnetic_order": "none"}, "notes_on_the_results": {"notes": ["The bands have a gap of 7.02 eV, against a gap of 7.03 eV without spin–orbit coupling.", "Within 0.3 eV of their top, the valence bands have maxima at Γ (one valley), at Γ (one valley, 0.02 eV lower) and at Γ (one valley, 0.05 eV lower).", "The highest power factor is sought among the dopings of 10¹⁷ to 10²¹ per cm³ that give the coefficient the carriers' own sign, and leave the Fermi level within 0.5 eV of the gap. At 300, 600 and 900 K it is still rising at one of those limits.", "The remaining notes are on the crystal's structure and ground state.", "The crystal lies 68 meV per atom above another structure of this formula, a measured one (COD 9012281) in space group P2_1/c."]}, "run_times": {"this_property": ["r²SCAN+SOC single point with band energies, 3 runs (10 atoms, 72 k-points): from 5 s (bands at 25 k-points) to 12 s (bands at 58 k-points) on 16 vCPUs (Intel Xeon), summing to 28 s.", "BoltzTraP2, band interpolation and Boltzmann transport (10 atoms, 10 bands, 152 irreducible k-points): 8 s on 4 vCPUs (Intel Xeon).", "BoltzTraP2, band interpolation and search for valleys (10 atoms, 10 bands, 152 irreducible k-points): 4 s on 4 vCPUs (Intel Xeon).", "Together these used 8.3 vCPU-minutes."]}}